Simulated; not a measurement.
{"formula": "La3NSe3", "space_group": "Pnma", "property": "refractive index and optical absorption", "method": {"name": "r²SCAN+rVV10 by independent particles, moved to HSE06's gap, without excitons, local fields, phonons or spin–orbit coupling", "program": "dft", "known_error": "In our tests on 54 crystals with direct gaps over 1.2 eV, it missed the refractive index measured below the gap by 3% on average, while Abbe numbers were about a quarter too high, and absorption near the edge was often only half the measured."}, "notes": ["r²SCAN+rVV10 misplaces the f levels of La, so the transitions from or to them are unreliable.", "The onsets share the error of HSE06's gap. In our tests on 150 semiconductors to which it gave 1 to 4 eV, HSE06 missed the measured gap by 0.3 eV on average, and was up to about 1 eV too narrow in ionic ones.", "The remaining notes are on the crystal's structure and ground state.", "The gap in r²SCAN+rVV10 is typically 20 to 30% too narrow, by our tests."], "caution": "Some of these results are doubtful; see the notes after them.", "values": {"refractive_index_at_long_wavelengths": 2.64, "electronic_permittivity": 6.97, "refractive_index_at_589_nm": 2.89, "refractive_index_at_589_nm_by_polarisation": {"along a": 2.91, "along b": 2.86, "along c": 2.9}, "birefringence_at_long_wavelengths": 0.017, "birefringence_at_589_nm": 0.051, "abbe_number": null, "onset_of_direct_absorption_at_1_per_μm_eV": 2.43, "onset_above_band_gap_eV": 0.57, "onset_of_direct_absorption_at_10_per_μm_eV": 2.99, "direct_absorption_at_589_nm_per_μm": 0.04, "efficiency_of_an_ideal_solar_cell_0.5_μm_thick_by_direct_absorption_percent": 11.2}, "structure": {"cell": {"a": 12.778, "b": 4.253, "c": 13.566}, "sites": [["La", "4c", 0.0322, 0.25, 0.1553], ["La", "4c", 0.0866, 0.25, 0.6288], ["La", "4c", 0.2204, 0.25, 0.8686], ["N", "4c", 0.0531, 0.25, 0.7966], ["Se", "4c", 0.0808, 0.25, 0.3924], ["Se", "4c", 0.2676, 0.25, 0.2001], ["Se", "4c", 0.3621, 0.25, 0.5039]], "relaxed_in": "r²SCAN+rVV10", "starting_structure": "a guess, made by putting other elements into another crystal's structure, and relaxing or resizing it with learned potentials"}, "ground_state": {"method": "r²SCAN+rVV10", "program": "dft", "energy_above_hull_meV_per_atom": 0, "magnetic_order": "none"}, "notes_on_the_results": {"notes": ["Every transition is moved up by 0.38 eV, which makes the least direct gap 1.86 eV, as in HSE06. That is also its band gap.", "The transition across r²SCAN+rVV10's least direct gap, at Γ, is forbidden or nearly so: its Kane energy 2|p|²/m is under 0.01 eV. The first transition at that point whose mean Kane energy is 1 eV or more lies 1.09 eV higher.", "Direct absorption that is under 1 per μm, but can still matter in a thick piece, begins at the least direct gap of 1.86 eV.", "Some polarisation reaches 1 per μm at 2.39 eV, and at 2.63 eV all of them do, a spread of 0.25 eV. By axis, it is first reached at 2.39 eV along a, 2.63 eV along b and 2.41 eV along c.", "Up to 9 eV, the mean ε₂, smoothed by 0.1 eV, has a peak of 9.9 at 4.8 eV.", "Light of 589 nm lies above the direct gap, so the index there is the real part of a complex one, which we haven't tested and which can change fast with the wavelength. The mean index rises by 0.2614 from 656 to 486 nm, for an Abbe number of 7.2, which doesn't count, since the crystal absorbs at or near those wavelengths.", "Sunlight (AM1.5G) offers 18.1 mA/cm² above the band gap of 1.86 eV, of which a film 500 nm thick on a mirror, with no reflection at its front, absorbs 7.9. With only the radiative loss of a perfect absorber with that gap, a film's efficiency would be 11.2%.", "The remaining notes are on the crystal's structure and ground state.", "Learned potentials relaxed some other structures of this formula and put them higher, and DFT didn't calculate them, so one may still be lower."]}, "run_times": {"this_property": ["HSE06 single point with band energies (28 atoms, 12 k-points, bands at 4 k-points): 41 s on 32 vCPUs (AMD EPYC).", "r²SCAN+rVV10 single point with independent-particle optics (28 atoms, 24 k-points, 448 bands, k·p interpolation between the k-points): 6.0 min on 4 vCPUs (Intel Xeon).", "r²SCAN+rVV10 single point with independent-particle optics (28 atoms, 24 k-points, 1 k-point for the optics, 186 empty bands): 43 s on 16 vCPUs (AMD EPYC).", "Together these used 57 vCPU-minutes."]}}